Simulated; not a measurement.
{"guest": "Ti", "face": "NiSi(111)", "about": "Ti in place of Ni, from the face inwards. That bears on whether it gathers at the face of a growing film of NiSi, or is buried in it. The face was cut from the crystal with a = 5.16, b = 3.36, c = 5.60 Å, with Ni and Si outermost.", "method": "Plane-wave PAW DFT in VASP 6.6.1, with its usual datasets at 450 eV. rev-vdW-DF2 made the structures, from the proposals of the learned potential PET-MAD. RPBE, BEEF-vdW and r²SCAN+rVV10 are single points on those, with all lengths scaled to each one's own lattice. The face is an ideal one, in a small cell with no other defect, and energies are electronic unless they say otherwise. The slab is Ni36Si40, 10.7 Å thick with its lowest 26 atoms held, in a cell of 0.77 nm² by 24.3 Å. Its k-mesh is 2×3 shifted for structures and 4×5 shifted for energies, which are extrapolated from a Gaussian smearing of 0.2 eV, and have a dipole correction. The slab's runs have no spin, and each state was tested for a magnet from one start in rev-vdW-DF2. As the clean slab relaxed, an atom moved by 0.33 Å from the ideal cut. Against rev-vdW-DF2's, lengths are +1.0% in RPBE, +0.5% in BEEF-vdW, -0.8% in r²SCAN+rVV10. The guest is counted from solid Ti, and the atom that it replaces from ferromagnetic solid Ni, which needn't be in equilibrium with this compound.", "search": "One Ni atom was replaced in each of 4 of its planes. At each site, PET-MAD relaxed 32 starts up to 1.5 Å off the site, and DFT the lowest one or two that stayed within 2.4 Å of it and left the other atoms on theirs. Any structure in which whole planes of the film had slid was set aside, even if lower, since these values are for the unfaulted film. The guest may be lower between the atoms, on top of the face, or where a neighbour has filled the site, none of which is sought here, and nor is any barrier.", "known_errors": ["Our check against measurements, mostly quoted ones, had only lone atoms in pure metals, with no halogen and only two on a lattice site. It added the interstitials' zero-point energies. For the deepest H's energy against the enthalpy of solution in the bulk, in 14 cases (H), rev-vdW-DF2 was off by a mean 0.11 eV (24% of their mean size), and by 21% in the changes between them, which met our mark. The first figure is 42% in RPBE, 52% in BEEF-vdW and 23% in r²SCAN+rVV10. For the face's state against the deepest, beside the enthalpy of segregation, in 15 cases (C, S, Si and H), rev-vdW-DF2 was off by a mean 0.29 eV (23% of their mean size), and by 56% in the changes between them, which missed our mark. The first figure is 25% in RPBE, 25% in BEEF-vdW and 30% in r²SCAN+rVV10. Those on a lattice site were off by 0.70 eV (50%) and 0.75 eV (79%), against measurements that we had marked beforehand as weak.", "In random samples, the differences between a case's states and tops moved by a mean 0.01 eV (1% of their mean size) and at most 0.10 eV, in 174 cases, with two more k-points each way in rev-vdW-DF2. Lone atoms' formation energies then moved by a mean 0.01 eV (1% of their mean size) and at most 0.14 eV, in 171 cases. The Bader charges' grid wasn't tested.", "Our DFT code, a second code with its own datasets, differed on the energies between states and tops by a mean 0.02 eV (1% of their mean size) and at most 0.14 eV, in 122 cases, and in r²SCAN+rVV10 by a mean 0.02 eV (1% of their mean size) and at most 0.15 eV, in 122 cases. It didn't repeat the formation energies.", "On lattice sites, a larger slab moved those differences in rev-vdW-DF2 by a mean 0.11 eV (13% of their mean size) and at most 0.53 eV, in 18 cases, and the formation energies by a mean 0.09 eV (5% of their mean size) and at most 0.59 eV, in 20 cases.", "Between the atoms, a larger slab moved those differences in rev-vdW-DF2 by a mean 0.08 eV (4% of their mean size) and at most 0.37 eV, in 9 cases, and the formation energies by a mean 0.05 eV (4% of their mean size) and at most 0.20 eV, in 9 cases.", "With three times the starts, on the same potential, 1 of 119 states and 1 of 15 tops were new or over 0.05 eV lower."], "sites": [{"site_under_the_outermost_atoms_Å": 0.3, "the_guest_lies": "beside or over the vacancy, rather than in it", "formation_energy_eV": {"rev-vdW-DF2": 0.34, "RPBE": 0.23, "BEEF-vdW": 0.18, "r²SCAN+rVV10": 0.23, "range": "0.16 eV, 65% of their mean size", "signs": "agree"}, "energy_over_that_at_4.0_Å_eV": {"rev-vdW-DF2": -0.79, "RPBE": -0.86, "BEEF-vdW": -0.87, "r²SCAN+rVV10": -1.05, "range": "0.26 eV, 29% of their mean size", "signs": "agree"}, "in_rev-vdW-DF2": {"move_off_the_site_Å": 1.34, "height_over_the_clean_face's_outermost_atoms_Å": -0.45, "nearest_neighbours_Å": {"Si": [2.46, 2.48, 2.55, 2.56, 2.93], "Ni": [2.78, 2.78, 2.89]}, "bader_charge_e": 1.17, "largest_move_of_a_film_atom_Å": 1.01, "it_and_its_neighbours_Å": "Ti 0.00 0.00 -0.45; Si -2.29 0.68 0.14; Si 0.88 1.06 -2.51; Si 2.48 0.59 -0.54; Si 1.71 -1.88 -0.13; Ni -1.47 1.04 -2.57; Ni -0.11 -2.63 -1.35; Ni -2.37 -1.20 -1.59; Si -0.63 -1.13 -3.08"}}, {"site_under_the_outermost_atoms_Å": 0.5, "the_guest_lies": "beside or over the vacancy, rather than in it", "formation_energy_eV": {"rev-vdW-DF2": 0.26, "RPBE": 0.26, "BEEF-vdW": 0.25, "r²SCAN+rVV10": 0.11, "range": "0.15 eV, 68% of their mean size", "signs": "agree"}, "energy_over_that_at_4.0_Å_eV": {"rev-vdW-DF2": -0.86, "RPBE": -0.83, "BEEF-vdW": -0.8, "r²SCAN+rVV10": -1.17, "range": "0.37 eV, 40% of their mean size", "signs": "agree"}, "in_rev-vdW-DF2": {"move_off_the_site_Å": 1.44, "height_over_the_clean_face's_outermost_atoms_Å": -0.47, "nearest_neighbours_Å": {"Ni": [2.44, 2.92, 2.95], "Si": [2.49, 2.55, 2.68, 2.94, 2.97]}, "bader_charge_e": 1.18, "largest_move_of_a_film_atom_Å": 1.47, "it_and_its_neighbours_Å": "Ti 0.00 0.00 -0.47; Ni 0.87 -0.50 -2.70; Si -2.02 1.46 -0.51; Si -1.75 -1.82 -0.13; Si 1.37 -2.23 0.08; Ni 2.87 -0.45 -0.25; Si 0.84 1.78 -2.67; Ni -1.37 1.01 -2.88; Si -1.40 -1.26 -2.77"}}, {"site_under_the_outermost_atoms_Å": 1.7, "the_guest_lies": "in the site", "formation_energy_eV": {"rev-vdW-DF2": 0.87, "RPBE": 0.82, "BEEF-vdW": 0.78, "r²SCAN+rVV10": 0.87, "range": "0.09 eV, 11% of their mean size", "signs": "agree"}, "energy_over_that_at_4.0_Å_eV": {"rev-vdW-DF2": -0.25, "RPBE": -0.26, "BEEF-vdW": -0.27, "r²SCAN+rVV10": -0.41, "range": "0.16 eV, 54% of their mean size", "signs": "agree"}, "in_rev-vdW-DF2": {"move_off_the_site_Å": 0.67, "height_over_the_clean_face's_outermost_atoms_Å": -1.12, "nearest_neighbours_Å": {"Ni": [2.47, 2.82, 2.94], "Si": [2.51, 2.52, 2.57, 2.63, 2.67, 2.77]}, "bader_charge_e": 1.15, "largest_move_of_a_film_atom_Å": 1.04, "it_and_its_neighbours_Å": "Ti 0.00 0.00 -1.12; Ni 2.14 -1.16 -1.53; Si -2.15 1.06 -0.39; Si 0.24 2.31 -0.16; Si 1.46 0.33 -3.21; Si -0.42 -1.70 0.84; Si -1.85 -1.40 -2.44; Si -1.53 1.64 -2.75; Ni -2.39 -1.22 -0.23; Ni 0.67 2.48 -2.56"}}, {"site_under_the_outermost_atoms_Å": 4.0, "the_guest_lies": "in the site", "formation_energy_eV": {"rev-vdW-DF2": 1.12, "RPBE": 1.09, "BEEF-vdW": 1.05, "r²SCAN+rVV10": 1.28, "range": "0.23 eV, 20% of their mean size", "signs": "agree"}, "in_rev-vdW-DF2": {"move_off_the_site_Å": 0.3, "height_over_the_clean_face's_outermost_atoms_Å": -3.78, "nearest_neighbours_Å": {"Si": [2.43, 2.47, 2.47, 2.5, 2.54, 2.58], "Ni": [2.64, 2.65, 2.66, 2.84]}, "bader_charge_e": 1.08, "largest_move_of_a_film_atom_Å": 0.28, "it_and_its_neighbours_Å": "Ti 0.00 0.00 -3.78; Si -1.85 -0.37 -2.26; Si 1.36 -1.80 -2.78; Si 1.80 1.53 -3.06; Si -0.63 1.33 -5.81; Si -0.81 -1.91 -5.24; Si 1.69 -1.17 -5.33; Ni -0.06 1.38 -1.53; Ni -2.35 1.16 -4.22; Ni 1.72 1.14 -5.45; Ni -0.95 -2.52 -2.90"}}], "doubts": ["Some of these results are doubtful; see the notes after them."], "notes_on_the_results": {"doubts": ["The state at 0.5 Å has one of the film's atoms 1.5 Å off its site, so its energy includes that rearrangement.", "The state at 0.5 Å isn't the lowest that was found. A structure with one of the film's atoms moved by over 1.5 Å lies 0.18 eV lower, in rev-vdW-DF2 on the structures' mesh, and such structures weren't sought for themselves."]}, "run_times": ["a search with the learned potential PET-MAD, 5 runs (76 atoms): 60 to 109 s each on 16 vCPUs (AMD EPYC).", "rev-vdW-DF2 single point on a slab in our DFT code, 5 runs (76 atoms): 84 to 176 s each on 16 vCPUs (Intel Xeon).", "r²SCAN+rVV10 single point on a slab in our DFT code, 5 runs (76 atoms): 222 to 324 s each on 16 vCPUs (Intel Xeon)."]}